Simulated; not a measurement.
{"formula": "Hf2CrZn", "space_group": "P4/mmm", "property": "optical response and colour of a metal", "method": {"name": "r²SCAN", "program": "dft", "known_error": "In our tests on 21 metals, its reflectance near 633 nm missed the measured one by 4 percentage points in the median, but by 19 to 28 in copper, TiN and AuAl₂, and in an earlier test by 38 in VN."}, "notes": ["The spectrum is that of independent particles, without local fields or spin–orbit coupling. The free electrons' damping isn't calculated, but taken as 0.1 eV. The transitions between bands are smeared by 0.1 eV, and their lifetimes, which would smooth peaks and dips, are left out.", "A reflectance is a flat surface's at normal incidence, and the colour is that of its mirror reflection in daylight. They and ε are means over polarisations. The film is free-standing and has that mean ε, and the sunlight is AM1.5G. The sphere is far smaller than the wavelength, and a value for a range is a mean over photon energy.", "These are the figures of the magnetic order that is given, and can change much with that order. The plasma energy and colour can be far off if the moments are false.", "The lowest plasmon is taken as the first energy at which ε₁ rises through zero with an ε₂ under 2, or under 5 if that zero is sharp. The strongest peak of energy loss can lie far higher. Over 8 eV ε₁ often grazes zero, so the plasmon can be many eV wide, and another zero could have counted. Its energy hasn't been tested against measurement.", "The remaining notes are on the crystal's structure and ground state.", "r²SCAN puts the magnetic metals Cr, Fe and Co too low in energy beside many of their compounds, so one that has been made can seem unstable, most of all where that element is among its competing phases.", "r²SCAN can give a metal moments that are too large, or that the real one lacks, and can choose the wrong order."], "values": {"unscreened_plasma_energy_of_free_electrons_eV": 3.71, "least_unscreened_plasma_energy_over_polarisations_eV": 2.89, "polarisation_of_plasmon_and_onset": "across c", "lowest_plasmon_eV": 17.37, "interband_onset_eV": null, "reflectance_percent": {"450 nm": 50, "550 nm": 50, "633 nm": 51, "650 nm": 51}, "permittivity_at_633_nm": {"ε1": 8.5, "ε2": 22}, "interband_ε2": {"0.5 eV": 21, "0.75 eV": 21, "1 eV": 18, "1.25 eV": 20, "1.5 eV": 23, "2 eV": 22, "3 eV": 17, "5 eV": 9.6}, "colour_CIELAB": {"L*": 76, "a*": 2, "b*": 0, "C*": 2}, "sunlight_absorbed_by_an_opaque_piece_percent": 48, "daylight_through_a_10_nm_film_percent": 22, "width_of_hyperbolic_range_eV": 0.0, "absorption_of_a_small_sphere_in_water_um2_per_um3": {"400 to 700 nm": 11, "700 to 1350 nm": 4.6}, "mean_interband_ε2_from_800_to_2500_nm": 20}, "structure": {"cell": {"a": 3.23, "c": 6.754}, "sites": [["Hf", "2g", 0, 0, 0.2444], ["Cr", "1c", 0.5, 0.5, 0], ["Zn", "1d", 0.5, 0.5, 0.5]], "relaxed_in": "r²SCAN", "starting_structure": "a calculated one from the Alexandria database"}, "ground_state": {"method": "r²SCAN", "program": "dft", "energy_above_hull_meV_per_atom": 91, "magnetic_order": "ferromagnetic"}, "notes_on_the_results": {"notes": ["The free electrons' plasma energy is 3.71 eV (4.1 across c and 2.9 along c). The plasmon is given for light polarised across c, where the crystal conducts best. That polarisation's ε₁ first rises through zero at 0.83 eV, but with an ε₂ of 24 that is too damped to count as a plasmon. The lowest zero that is sharp, or has little loss, is the plasmon at 17.37 eV.", "Up to 8 eV, the mean ε₂ of the transitions between bands has a local peak of 24 at 1.6 eV. For light polarised across c, the ε₂ of the transitions between bands is already over 1 at 0.3 eV, the lowest energy that is looked at, so no onset is given. A clear window, in which it stays under 1 just above the plasmon, is looked for only where the plasmon lies under 5 eV.", "The absorption of a small sphere of it in water has no strong, clear peak between 0.5 and 5 eV, but rises to 56 μm² per μm³ by 5 eV. The sphere's plasmon needs ε₁ near −3.5 and a small ε₂.", "From 0.52 eV to 0.83 eV, ε₁ is negative for one polarisation and positive for another, and that is the widest of several such stretches. But to count as hyperbolic it has to be larger in size than ε₂ in both, and no such range is 0.05 eV wide. Within that stretch it comes nearest at 0.68 eV, where ε is −8.4 + 28i across c and 7.1 + 23i along c."]}, "run_times": {"this_property": ["r²SCAN single point with independent-particle optics (4 atoms, 3,072 k-points, 1,536-point k-mesh for the optics, 77 bands, k·p interpolation between the k-points, spin-polarised): 3.7 min on 4 vCPUs (Intel Xeon)."]}}